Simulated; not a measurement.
{"formula": "Sr2SnVO6", "space_group": "P2_1/c", "property": "magnetic ground state among collinear orders", "method": {"name": "r²SCAN+U (U = 1 eV on V)", "program": "dft", "known_error": "On oxides and halides with a U in our tests, it told rightly whether a magnet has a net moment or is an antiferromagnet in 158 of 184, missed measured ordered moments by 0.3 μB on average, and gave an order to 10 of 11 that really have none. Its competing phases and elements may have used one too. Put on one zero, their energies agreed within 0.13 meV per atom in nine of ten, but about one magnetic run in fifty ended in another state."}, "notes": ["The moments are spins alone, and a site's is that within a sphere whose radius is about 0.4 of its atom's shortest bond.", "A label such as O2 counts that element's sites, in the structure's order.", "The values with spin–orbit coupling rest on a further run, with no atom moved and the spins started along c. All the others leave it out.", "A U can give moments to a compound with one d electron that really has none, as it does the metal SrVO₃, and VO₂, whose ions really pair."], "caution": "Some of these results are doubtful; see the notes after them.", "values": {"magnetic_order": "ferromagnetic", "kind_of_order_is_decided_in_this_method": true, "net_moment_μB_per_formula_unit": 1.0, "magnetisation_T": 0.094, "site_moments_μB": {"V": 0.8, "O2": -0.03}, "with_spin_orbit": {"sizes_of_spin_moments_μB": {"V": 0.8}, "net_spin_moment_μB_per_formula_unit": 1.0}, "without_it_on_the_same_k_points": {"sizes_of_spin_moments_μB": {"V": 0.8}, "net_spin_moment_μB_per_formula_unit": 1.0}, "list_of_orders": [{"order": "parallel spins", "energy_meV_per_magnetic_atom": 0}, {"order": "spins opposed in none of the V–V pairs at 5.57 Å, 1/6 at 5.60 Å and half at 5.61 Å", "energy_meV_per_magnetic_atom": 1.2}, {"order": "spins opposed in none of the V–V pairs at 5.57 Å, 1/3 at 5.60 Å and half at 5.61 Å", "energy_meV_per_magnetic_atom": 2.3}, {"order": "spins opposed in all of the V–V pairs at 5.57 Å, 1/3 at 5.60 Å and half at 5.61 Å", "energy_meV_per_magnetic_atom": 2.4}]}, "structure": {"cell": {"a": 5.597, "b": 5.574, "c": 9.701, "beta": 124.97}, "sites": [["Sr", "4e", 0.2533, 0.0103, 0.7509], ["Sn", "2a", 0, 0, 0], ["V", "2d", 0.5, 0, 0.5], ["O", "4e", 0.2036, 0.0047, 0.2539], ["O", "4e", 0.2735, 0.723, 0.0237], ["O", "4e", 0.2977, 0.2382, 0.0285]], "relaxed_in": "r²SCAN+U (U = 1 eV on V)", "starting_structure": "a calculated one from the Alexandria database"}, "ground_state": {"method": "r²SCAN+U", "program": "dft", "energy_above_hull_meV_per_atom": 49}, "notes_on_the_results": {"notes": ["By their coarse meshes of k-points, the list's energies can be several meV off.", "This is the lowest state found from ten collinear starts. The list's distances and energies, per V, are from rougher runs with fewer k-points, on the structure relaxed from parallel spins. With the full k-points, and relaxed only where that promised a gain, the best other state of short period (spins opposed in none of the pairs at 5.57 Å, 1/3 at 5.60 Å and all at 5.61 Å) lies 2.4 meV per V higher. An order that turns over less often, as with two layers up and two down, lies closer to parallel spins, at +1.2 meV per V with the full k-points, but isn't counted as the best other state. At least one more order whose period is longer than the shortest in its direction lies closer too, and isn't counted either. The list leaves out further states, from +2.5 up.", "The electrons with a U may settle in several states, and this is the lowest that a search found in this cell."]}}